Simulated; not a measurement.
{"formula": "BaCdO2", "space_group": "Pnma", "property": "Raman spectrum", "method": {"name": "harmonic modes at Γ, from force constants, Born charges and Raman tensors by perturbation theory in r²SCAN, with Placzek's formula for a powder's areas at 532 nm and 300 K, off resonance", "program": "The DFT code, with our own scripts for the modes, their symmetries and their areas", "known_error": "In our tests on 40 insulators, half of 110 measured Raman lines were met within 1.4%, and nine in ten within 7%; the line of largest area was the one that is measured strongest in 8 of 10 crystals (whose spectra we took from memory), and no efficiency was set against a measured one."}, "notes": ["Strongest means of largest area. Widths aren't calculated, and a narrow line may stand taller.", "Only a few kinds of bond are examined in naming a mode's motion, so it may also stretch others.", "The remaining notes are on the crystal's structure and ground state.", "The gap of an oxide of Zn, Cd, In or tetravalent Sn in r²SCAN is often half the real one."], "caution": "Some of these results are doubtful; see the notes after them.", "values": {"lines_allowed_by_symmetry": 24, "strongest_line_cm-1": 205, "strongest_line_percent_of_area": 21, "strongest_line_efficiency_1e-9_per_cm_per_sr": 110, "total_efficiency_1e-9_per_cm_per_sr": 530, "lines": [{"frequency_cm-1": 51, "symmetry": "Ag", "area_percent_of_strongest": 56, "kinetic_energy_and_motion": "Ba 60%, Cd 33%"}, {"frequency_cm-1": 53, "symmetry": "B1g", "area_percent_of_strongest": 13, "kinetic_energy_and_motion": "Ba 74%, Cd 19%"}, {"frequency_cm-1": 80, "symmetry": "B3g", "area_percent_of_strongest": 9, "kinetic_energy_and_motion": "Ba 95%"}, {"frequency_cm-1": 88, "symmetry": "B2g", "area_percent_of_strongest": 1, "kinetic_energy_and_motion": "Ba 51%, Cd 48%"}, {"frequency_cm-1": 100, "symmetry": "B3g", "area_percent_of_strongest": 30, "kinetic_energy_and_motion": "Cd 91%"}, {"frequency_cm-1": 103, "symmetry": "Ag", "area_percent_of_strongest": 20, "kinetic_energy_and_motion": "Ba 66%, Cd 32%"}, {"frequency_cm-1": 105, "symmetry": "B1g", "area_percent_of_strongest": 4, "kinetic_energy_and_motion": "Cd 75%, Ba 20%"}, {"frequency_cm-1": 108, "symmetry": "B2g", "area_percent_of_strongest": "<1", "kinetic_energy_and_motion": "Ba 94%"}, {"frequency_cm-1": 124, "symmetry": "Ag", "area_percent_of_strongest": 5, "kinetic_energy_and_motion": "Cd 60%, Ba 38%"}, {"frequency_cm-1": 132, "symmetry": "B2g", "area_percent_of_strongest": "<1", "kinetic_energy_and_motion": "Cd 91%"}, {"frequency_cm-1": 158, "symmetry": "B2g", "area_percent_of_strongest": "<1", "kinetic_energy_and_motion": "Ba 51%, Cd 48%"}, {"frequency_cm-1": 179, "symmetry": "Ag", "area_percent_of_strongest": 16, "kinetic_energy_and_motion": "Cd 65%, Ba 30%"}, {"frequency_cm-1": 205, "symmetry": "Ag", "area_percent_of_strongest": 100, "kinetic_energy_and_motion": "O 97%; stretches Cd–O"}, {"frequency_cm-1": 205, "symmetry": "B3g", "area_percent_of_strongest": "<1", "kinetic_energy_and_motion": "O 100%"}, {"frequency_cm-1": 223, "symmetry": "Ag", "area_percent_of_strongest": 15, "kinetic_energy_and_motion": "O 93%"}, {"frequency_cm-1": 226, "symmetry": "B1g", "area_percent_of_strongest": 1, "kinetic_energy_and_motion": "O 94%"}, {"frequency_cm-1": 279, "symmetry": "B2g", "area_percent_of_strongest": "<1", "kinetic_energy_and_motion": "O 95%; stretches Cd–O"}, {"frequency_cm-1": 318, "symmetry": "B2g", "area_percent_of_strongest": 2, "kinetic_energy_and_motion": "O 98%; stretches Cd–O"}, {"frequency_cm-1": 335, "symmetry": "Ag", "area_percent_of_strongest": 74, "kinetic_energy_and_motion": "O 95%; stretches Cd–O"}, {"frequency_cm-1": 342, "symmetry": "B1g", "area_percent_of_strongest": 27, "kinetic_energy_and_motion": "O 95%; stretches Cd–O"}, {"frequency_cm-1": 343, "symmetry": "B3g", "area_percent_of_strongest": 17, "kinetic_energy_and_motion": "O 95%; stretches Cd–O"}, {"frequency_cm-1": 357, "symmetry": "Ag", "area_percent_of_strongest": 80, "kinetic_energy_and_motion": "O 98%; stretches Cd–O"}, {"frequency_cm-1": 429, "symmetry": "B2g", "area_percent_of_strongest": "<1", "kinetic_energy_and_motion": "O 97%"}, {"frequency_cm-1": 484, "symmetry": "B2g", "area_percent_of_strongest": 10, "kinetic_energy_and_motion": "O 96%; stretches Cd–O"}], "optical_modes_by_where_symmetry_allows_them": {"Raman": "8Ag + 4B1g + 8B2g + 4B3g", "infrared": "7B1u + 3B2u + 7B3u", "neither Raman nor infrared": "4Au"}, "mean_electronic_permittivity": 4.65}, "structure": {"cell": {"a": 6.162, "b": 3.67, "c": 11.968}, "sites": [["Ba", "4c", 0.1024, 0.25, 0.1425], ["Cd", "4c", 0.4072, 0.25, 0.8931], ["O", "4c", 0.1451, 0.25, 0.749], ["O", "4c", 0.2192, 0.25, 0.4819]], "relaxed_in": "r²SCAN", "starting_structure": "a measured one from the Crystallography Open Database"}, "ground_state": {"method": "r²SCAN", "program": "dft", "energy_above_hull_meV_per_atom": 0, "magnetic_order": "none"}, "notes_on_the_results": {"notes": ["The line at 357 cm⁻¹ is 80% as strong as the strongest, so the calculation's error could make them change places.", "In the vibration at 205 cm⁻¹, with the largest move of an atom taken as 0.1 Å, the first-order changes of length include −0.08 to +0.08 Å for Cd–O (2.25 to 2.44 Å long, and changing most at 2.36) and −0.08 to +0.04 Å for Ba–O (2.72 to 2.88 Å long, and changing most at 2.79).", "For the three strongest lines, the sites with at least 15% of the kinetic energy are: O2 (52%) and O1 (45%) in the Ag line at 205 cm⁻¹; O2 (54%) and O1 (44%) in the Ag line at 357 cm⁻¹; O2 (86%) in the Ag line at 335 cm⁻¹. An element's sites are numbered in the structure's order.", "With a least direct gap of only 1.55 eV in r²SCAN, the Raman strengths are rough, and in our test a gap of 1.2 eV gave ZnO the wrong strongest line. They grow fast as a gap narrows, so any error in the gap shows in them, and a laser of 2.33 eV that is near the real gap, or above it, gives other strengths, by resonance.", "A separate calculation of its harmonic spectrum, by frozen waves, found no imaginary mode at its own wavevectors."]}, "run_times": {"this_property": ["r²SCAN DFPT Γ-point phonons, permittivity and Born charges with their ground state (16 atoms, 60 k-points, further k-points of its own for the field's response): 77 s on 16 vCPUs (AMD EPYC).", "r²SCAN DFPT Raman tensors and χ⁽²⁾ with their ground state (16 atoms, 48 k-points, 180-point k-mesh for the density and further k-points of its own for the field's response): 6.0 min on 16 vCPUs (Intel Xeon).", "Together these used 1.9 vCPU-hours."]}}